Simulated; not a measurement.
{"formula": "SrBiSb", "space_group": "P2_1/m", "property": "Bader charges", "method": {"name": "r²SCAN+rVV10, with Bader's analysis of the density", "program": "our DFT code", "known_error": "In our tests on over 100 crystals, our DFT code's and VASP's mean charges of an element differed by 0.01 e in the median, and by about 0.3 e at most, in perchlorates, where our DFT code's match a calculation with all the electrons."}, "notes": ["A Bader charge is not an oxidation state: in a salt it's usually smaller, and in an alloy it also counts how the atoms share the space.", "Our own script averages the atoms' charges, and gives any maximum of the density on a bond between two like atoms of a non-metal or metalloid to those atoms.", "Electrons between the atoms, as in an electride, count as an atom's unless the density has a maximum there.", "The values leave out spin–orbit coupling."], "values": {"mean_charges_e": {"Sr": 1.37, "Bi": -0.53, "Sb": -0.84}, "mean_basin_volumes_Å3": {"Sr": 20.4, "Bi": 38.2, "Sb": 39.3}}, "structure": {"cell": {"a": 4.909, "b": 4.427, "c": 9.272, "beta": 103.52}, "sites": [["Sr", "2e", 0.0926, 0.25, 0.203], ["Bi", "2e", 0.7063, 0.25, 0.4801], ["Sb", "2e", 0.4479, 0.25, 0.8895]], "relaxed_in": "r²SCAN+rVV10", "starting_structure": "a calculated one, made by putting other elements into a structure from the Materials Project or the Crystallography Open Database and relaxing it with the learned potential PET-OMat"}, "ground_state": {"method": "r²SCAN+rVV10", "program": "our DFT code", "energy_above_hull_meV_per_atom": 4, "magnetic_order": "none"}, "run_times": {"this_property": ["Our DFT code, r²SCAN+rVV10 single point with Bader charges (6 atoms, 480 k-points): 16 s on 16 vCPUs (Intel Xeon)."]}}